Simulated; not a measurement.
{"material": "amorphous Ge₄₁As₂₁Se₃₈", "family": "selector and phase-change alloys", "design": {"base": "Ge", "second": "Se", "second_percent": 38, "third": "As", "third_percent": 21, "fourth": null, "fourth_percent": 0}, "nominal_atomic_percent": {"As": 21.0, "Ge": 41.0, "Se": 38.0}, "method": "One cell of this glass, which learned potentials quenched from the melt and DFT then relaxed. One cell's values scatter about the glass's. The melts were cooled under a load, which was chosen to bring six trial glasses near their measured densities. So fast a quench leaves more disorder than a real glass has, and the composition may really crystallise or unmix. VASP then calculated the cells in r²SCAN+rVV10 at one k-point, without spin. A cell counts as relaxed if no force is over 0.15 eV/Å. A learned potential proposes how the ions follow a strain or a field, and directions in which it slides are pinned. That can leave one cell's modulus a fifth too high. The moduli are Voigt's averages, an upper bound. Neighbours are counted within 0.4 Å of the sum of their covalent radii but not across four-membered rings, and their means are over the atoms. The mean bond length averages each kind of bond's median. The formation energy is from the elements' crystals and molecules, whose runs had their own cutoff and k-meshes, with no correction. The electrons' responses are plain r²SCAN's. The spectrum is of independent electrons on a finer mesh, with the empty bands raised by HSE06's shift. Tauc's line is fitted where α is 100,000 to 400,000 per cm. The index is at 1550 nm, from that spectrum alone. The index leaves out the defects' absorption, below the Tauc gap or under 0.25 eV in r²SCAN. A nearly gapless cell's index can be a fifth from the others'.", "check_against_measurements": {"summary": "Against measurements on chalcogenide films and glasses, this method's mean error, and its root-mean-square error in a change, were: density 3% low and 4% (32 cases, and 1 with no value); Young's modulus 14% low and 20% (32 cases); index 7% high and 11% (18 cases); dielectric constant κ 4% high and 24% (8 cases, and 2 with no value); Tauc gap 22% low and 29% (27 cases). Over amorphous materials of all sorts, they were 1% high and 2% for 50 bond lengths, and 1% high and 13% for 53 coordination numbers. Between like materials the Tauc gap did no better than predicting no change. There were too few cases to judge dielectric constant κ. No formation energy or thermal conductivity was compared.", "properties": {"density": {"bar": "met", "least_change_taken_as_resolved": "10%"}, "Young's modulus": {"bar": "missed, with an error in a change of 20%, against a bar of 13% and 44% for predicting no change", "least_change_taken_as_resolved": "22%"}, "refractive index": {"bar": "missed, with an error in a change of 11%, against a bar of 3.5% and 22% for predicting no change", "least_change_taken_as_resolved": "13%"}, "mean bond length": {"bar": "missed, with an error in a change of 2.7% among films, against a bar of 2% and 22% for predicting no change", "least_change_taken_as_resolved": "4%"}, "mean coordination number": {"bar": "missed, with an error in a change of 13% (15% among films), against a bar of 10% and 69% for predicting no change", "least_change_taken_as_resolved": "17%"}}, "failed": {"Tauc gap, between like materials": "an error in a change of 29%, against a bar of 9% and 24% for predicting no change"}}, "atoms_in_the_cell": {"As": 20, "Ge": 40, "Se": 37}, "density_g_per_cm3": 4.806, "youngs_modulus_gpa": 37.478, "mean_coordination": 3.01, "mean_bond_length_angstrom": 2.451, "formation_energy_ev_per_atom": -0.062, "bulk_modulus_gpa": 27.086, "shear_modulus_gpa": 14.762, "failures": [], "structure_from_the_learned_potential": {"cubic_cell_side_angstrom": 13.572, "positions_angstrom": {"As": [[8.123, 5.626, 7.932], [9.76, 2.323, 7.874], [9.035, 2.642, 10.26], [7.11, 13.248, 11.09], [12.168, 2.614, 5.262], [5.14, 7.054, 9.823], [10.167, 4.13, 5.139], [8.026, 1.334, 6.471], [12.044, 9.11, 4.126], [4.687, 13.544, 7.128], [6.194, 7.637, 12.632], [3.876, 6.817, 13.281], [0.328, 7.65, 12.731], [6.661, 2.035, 10.361], [9.677, 8.399, 4.214], [6.152, 5.427, 11.434], [7.693, 2.316, 2.359], [5.982, 11.831, 8.429], [12.834, 0.286, 9.87], [11.367, 13.265, 5.744]], "Ge": [[1.095, 2.714, 11.921], [11.736, 0.467, 0.985], [2.345, 11.411, 9.509], [12.935, 5.784, 10.859], [6.198, 4.644, 4.435], [0.667, 3.056, 1.761], [12.581, 10.359, 2.086], [12.13, 3.979, 0.983], [6.19, 10.804, 4.608], [13.402, 11.299, 9.944], [11.153, 5.768, 6.633], [2.173, 8.413, 0.567], [4.767, 13.178, 11.865], [13.41, 3.282, 7.367], [5.202, 10.118, 6.822], [6.125, 1.794, 7.93], [1.794, 8.783, 4.173], [5.644, 5.78, 7.768], [12.545, 9.691, 13.155], [1.23, 4.715, 5.993], [0.743, 1.11, 8.173], [8.286, 0.63, 13.069], [2.918, 0.137, 8.763], [2.512, 11.015, 0.346], [8.363, 5.042, 10.32], [4.595, 4.65, 0.93], [4.211, 7.942, 4.015], [5.586, 12.618, 1.731], [0.954, 8.146, 6.597], [6.015, 9.087, 2.804], [11.053, 0.204, 8.184], [0.832, 3.035, 4.205], [7.99, 12.572, 7.271], [3.006, 6.551, 10.931], [8.953, 8.433, 11.911], [10.077, 5.991, 3.444], [7.33, 7.586, 1.325], [0.212, 13.565, 6.093], [12.054, 10.865, 5.909], [10.074, 7.997, 6.648]], "Se": [[2.72, 6.348, 6.765], [0.281, 11.574, 12.536], [5.398, 10.408, 0.865], [11.594, 9.405, 7.743], [7.915, 13.284, 1.785], [1.734, 4.632, 10.22], [3.525, 1.298, 10.744], [9.546, 12.142, 8.988], [4.242, 0.484, 0.461], [10.014, 6.192, 11.575], [8.334, 7.987, 8.259], [11.256, 12.298, 2.512], [12.228, 3.637, 12.161], [7.588, 2.864, 0.005], [9.268, 8.77, 0.799], [1.397, 8.317, 10.651], [0.527, 0.861, 0.775], [10.557, 0.143, 12.523], [11.376, 6.163, 1.425], [4.689, 3.628, 7.231], [8.435, 11.242, 5.313], [10.851, 9.951, 11.53], [0.795, 11.298, 6.485], [7.864, 5.433, 2.449], [11.88, 4.642, 8.649], [5.783, 7.768, 6.017], [2.138, 4.171, 0.282], [1.267, 10.909, 2.902], [4.943, 12.741, 3.966], [1.759, 0.859, 4.489], [3.187, 9.575, 8.029], [5.485, 2.576, 3.191], [13.122, 6.284, 5.269], [4.128, 5.574, 3.363], [1.204, 7.241, 2.432], [10.779, 2.344, 2.089], [3.87, 10.993, 11.419]]}}, "structure_relaxed_by_dft": {"cubic_cell_side_angstrom": 13.628, "positions_angstrom": {"As": [[8.341, 5.741, 8.1], [9.777, 2.381, 7.945], [9.027, 2.665, 10.337], [7.115, 13.279, 11.07], [12.218, 2.813, 5.233], [5.225, 7.145, 9.844], [10.245, 4.33, 5.161], [8.014, 1.469, 6.55], [12.229, 9.234, 4.116], [4.575, 0.268, 7.046], [6.078, 7.588, 12.724], [3.863, 6.563, 13.308], [0.315, 7.709, 12.786], [6.674, 2.028, 10.469], [9.823, 8.59, 4.215], [6.119, 5.411, 11.438], [6.874, 2.344, 2.739], [5.839, 12.213, 8.376], [12.826, 0.37, 9.907], [11.388, 13.386, 5.77]], "Ge": [[0.932, 2.607, 11.999], [11.612, 0.566, 0.991], [2.339, 11.539, 9.44], [13.066, 5.902, 10.928], [6.606, 4.57, 4.195], [0.595, 3.141, 1.689], [12.696, 10.495, 2.032], [12.086, 4.049, 0.984], [6.183, 10.666, 4.93], [13.445, 11.444, 9.95], [11.272, 5.95, 6.682], [2.29, 8.305, 0.503], [4.776, 13.11, 11.82], [13.51, 3.427, 7.351], [5.639, 9.912, 7.367], [6.111, 1.926, 8.015], [2.032, 8.801, 4.174], [5.898, 5.896, 7.773], [12.619, 9.811, 13.14], [1.305, 4.9, 5.977], [0.697, 1.251, 8.235], [8.093, 0.448, 13.274], [2.896, 0.263, 8.796], [2.573, 10.881, 0.348], [8.388, 5.077, 10.449], [4.76, 3.968, 1.36], [4.449, 7.672, 4.153], [5.64, 12.394, 1.757], [1.146, 8.371, 6.665], [6.147, 9.025, 2.977], [11.037, 0.218, 8.23], [0.799, 3.197, 4.148], [7.943, 12.731, 7.299], [3.038, 6.619, 10.928], [8.965, 8.506, 11.826], [10.209, 6.203, 3.445], [7.387, 7.683, 1.324], [0.167, 0.164, 6.107], [12.194, 11.014, 5.881], [10.219, 8.192, 6.718]], "Se": [[2.83, 6.55, 6.74], [0.338, 11.661, 12.46], [5.119, 10.158, 1.061], [11.759, 9.644, 7.798], [7.971, 12.6, 1.518], [1.733, 4.685, 10.305], [3.514, 1.284, 10.856], [9.51, 12.217, 9.012], [4.256, 0.161, 0.425], [10.006, 6.205, 11.723], [8.566, 8.112, 8.423], [11.388, 12.435, 2.581], [12.229, 3.723, 12.228], [7.249, 2.625, 0.322], [9.255, 8.917, 0.667], [1.361, 8.397, 10.703], [0.349, 0.926, 0.719], [10.441, 0.197, 12.614], [11.62, 6.3, 1.505], [4.78, 3.833, 7.372], [8.473, 11.391, 5.375], [10.953, 9.947, 11.478], [0.868, 11.541, 6.344], [8.138, 5.558, 2.309], [11.946, 4.741, 8.644], [6.326, 7.214, 5.736], [2.175, 3.96, 0.168], [1.404, 10.949, 2.769], [4.905, 12.501, 3.998], [1.591, 0.955, 4.377], [3.221, 9.76, 7.955], [4.494, 2.095, 2.965], [13.216, 6.473, 5.31], [4.264, 5.294, 3.546], [1.42, 7.199, 2.492], [10.62, 2.482, 2.042], [3.918, 10.972, 11.231]]}}, "run_times": ["melt and quench on a learned NEP in LAMMPS, and an anneal on PET-MAD-S 1.6, 6 runs (97 to 103 atoms): 974 to 1,254 s each on 4 vCPUs (AMD EPYC).", "r²SCAN+rVV10 relaxation in VASP, 6 runs (97 to 103 atoms): 666 to 1,485 s each on 16 vCPUs (AMD EPYC).", "r²SCAN response to a field in VASP, 3 runs (97 to 103 atoms): 2,319 to 3,628 s each on 16 vCPUs (AMD EPYC, Intel Xeon).", "r²SCAN+rVV10 force constants in VASP, 2 runs (97 to 103 atoms): 495 to 679 s each on 16 vCPUs (AMD EPYC, Intel Xeon).", "r²SCAN+rVV10 elastic constants in VASP, 6 runs (97 to 103 atoms): 626 to 1,518 s each on 16 vCPUs (AMD EPYC, Intel Xeon).", "HSE06 levels in VASP, 4 runs (97 to 103 atoms): 107 to 231 s each on 16 vCPUs (AMD EPYC, Intel Xeon).", "r²SCAN optical spectrum in VASP, 4 runs (97 to 103 atoms): 375 to 589 s each on 16 vCPUs (AMD EPYC).", "r²SCAN response to a field in VASP, with no result: 111 s on 16 vCPUs (AMD EPYC)."]}